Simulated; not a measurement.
{"material": "amorphous SiO₂/largely crystalline HfO₂ with an oxide layer of 75% Cs and 25% Pb", "family": "dipole layers between amorphous silica and largely crystalline hafnia", "design": {"dopant": "Cs", "codopant": "Pb", "share": 25}, "added_cations_1e14_per_cm2": {"Cs": 5.44, "Pb": 1.81}, "method": "Learned potentials made this structure. NEP89 quenched the two films, and PET-MAD relaxed them, and then, with every mass set to 25 u, melted the middle of the stack at 5000 K, held it at 3200 K for 4.5 ps, cooled it to 1400 K in 9 ps and then to 100 K, and relaxed it. r²SCAN at 500 eV (PAW, Γ point, dipole correction) then relaxed it for up to 12 steps, towards 0.12 eV/Å. Atoms tagged 0 stayed where the potentials put them, and those tagged 2 moved as one body. The undoped stacks' and crystalline oxides' values were calculated beforehand in the DFT code, with the same PAW files. A threshold shift is the vacuum step of a blank, which is the same stack with a layer of HfO₂, less this stack's.", "check_against_measurements": "This method missed its check: for six elements, differences between mean shifts were 0.32 V off, where 0.25 was allowed and predicting no change gives 0.44. That supports a large change's direction, and not its size. The other quantities are unchecked. No measured shift was compared for Cs. No measured shift was compared for Pb.", "limits": "There is no silicon channel, gate metal or fixed charge, and the layer was put at the interface by hand. The potentials have no explicit long-range electrostatics. PET-MAD's energies favour large dipoles more than r²SCAN's do, so it probably exaggerates differences between layers. The slab's free faces can set its gap. The melt's height is fixed by an assumed volume for each oxide, which the added thickness mostly repeats.", "note": "This is one small glass. Its step scatters from glass to glass by 0.6 to 1.2 V, depending on the layer, so only the mean of many is a prediction. A state's shares are as the DFT code divides it among the atoms, and another division would give other shares.", "zero_of_the_shifts": "The blank only adds HfO₂ to HfO₂, which should shift nothing, yet its vacuum step lies 0.26 ± 0.05 V from that of the stack with no layer, for an unknown cause. So the zero of these shifts is unsure by about that much, and those from the blank were mostly more negative than the measured ones.", "threshold_shift_of_all_cells_V": {"mean": -2.036, "standard_error": 0.105, "cells": 127, "mean_from_the_stack_with_no_layer": -1.767}, "r2SCAN": {"vacuum_step_hafnia_less_silica_eV": -0.066, "slab_gap_eV": 3.459, "highest_filled_state_shares": {"Si": 0.0, "O": 0.72, "Hf": 0.04, "Cs": 0.03, "Pb": 0.21}, "lowest_empty_state_shares": {"Si": 0.04, "O": 0.38, "Hf": 0.01, "Cs": 0.06, "Pb": 0.5}, "threshold_shift_V": -1.339, "largest_force_left_eV_per_angstrom": 0.835, "dopants": {"Cs": {"effective_coordination_number": 5.05, "oxygen_bond_angstrom": 3.025, "share_of_its_oxygens_on_Si": 0.45, "share_of_its_oxygens_on_Hf": 0.55}, "Pb": {"effective_coordination_number": 3.15, "oxygen_bond_angstrom": 2.315, "share_of_its_oxygens_on_Si": 0.29, "share_of_its_oxygens_on_Hf": 0.71}}, "Si_O_Si_bridges": 46, "oxygens_on_one_Si": 4, "O_O_bonds": 0}, "structure_from_the_learned_potentials": {"cell_angstrom": [10.5, 10.5, 30.0], "elements": "Si O Si O O Si Si O Si O O O O Si O Si O O O O Si O Si O O Si Si Si O O O O Si O O Si O O O Si O O O Si O Si O O O O O O O Si Si O O O O O O O Si Si Si O Si O O Si O O O Hf O O O Hf Hf O Hf O O O O O O O O O O Hf O O O Hf O O O Hf O O O O O Hf O O O Hf O Hf O Hf Hf O Hf O O O O O Hf Hf O Hf Hf O O O Hf O Hf Hf O O Hf O O O Hf O Hf Hf Cs O O Pb O Pb O Cs Cs Cs Cs O Cs", "tags": "0000110001101111111110100001111010101101010011010100110011100000000011001221112122121221222111111121221122212212212212111222111122122112212221111111111111111", "positions_angstrom": [[4.75, 7.036, 8.514], [2.42, 5.132, 5.769], [0.911, 1.338, 6.034], [9.968, 1.146, 5.264], [4.276, 2.305, 11.728], [7.423, 5.721, 9.162], [4.015, 5.354, 6.146], [6.361, 6.863, 8.724], [9.177, 10.267, 5.698], [10.169, 8.19, 9.59], [4.146, 4.241, 13.572], [8.077, 5.046, 7.867], [7.141, 9.086, 13.904], [3.453, 2.063, 10.357], [6.758, 4.643, 10.217], [10.192, 8.269, 11.215], [4.438, 7.104, 12.614], [0.123, 6.738, 11.694], [4.424, 1.302, 9.283], [2.046, 8.933, 9.291], [1.638, 4.587, 9.323], [4.184, 5.686, 7.755], [2.178, 9.793, 10.671], [8.884, 2.545, 7.979], [4.571, 6.675, 5.358], [6.017, 2.934, 6.121], [1.333, 4.062, 6.362], [4.983, 2.925, 13.099], [0.862, 9.357, 11.601], [8.726, 4.868, 12.078], [2.248, 0.939, 10.579], [9.097, 10.41, 7.338], [7.398, 9.262, 12.374], [2.568, 8.235, 5.377], [2.766, 3.625, 10.129], [8.727, 3.839, 7.006], [7.855, 0.291, 11.933], [6.975, 0.96, 9.608], [7.56, 3.459, 5.917], [9.761, 5.538, 10.998], [10.188, 4.301, 6.369], [6.466, 3.57, 12.636], [1.618, 2.688, 5.528], [0.97, 7.788, 8.73], [1.58, 6.253, 9.026], [8.202, 1.117, 10.61], [4.386, 8.223, 7.454], [8.752, 8.471, 11.853], [6.209, 0.022, 7.373], [9.567, 0.743, 9.788], [0.701, 8.116, 7.195], [10.209, 9.089, 5.177], [8.361, 2.647, 11.036], [4.639, 8.146, 11.405], [6.171, 10.5, 5.743], [0.667, 1.459, 7.633], [8.735, 6.225, 9.955], [6.144, 8.765, 11.404], [4.248, 7.318, 10.021], [5.818, 1.536, 5.282], [7.659, 10.104, 5.167], [1.819, 3.884, 7.884], [4.148, 8.184, 5.832], [5.887, 1.155, 8.483], [1.2, 8.951, 5.891], [4.926, 4.071, 5.729], [9.696, 1.158, 8.223], [5.078, 9.391, 5.242], [0.291, 4.475, 10.278], [7.508, 3.924, 11.481], [1.77, 10.483, 5.903], [5.759, 2.565, 7.692], [2.622, 0.747, 17.485], [4.317, 2.468, 24.408], [0.317, 9.471, 22.82], [6.46, 4.195, 21.063], [3.663, 2.798, 19.845], [5.998, 9.484, 20.513], [6.983, 7.718, 23.306], [1.623, 7.621, 21.22], [4.32, 5.966, 24.407], [3.174, 0.718, 24.83], [6.349, 2.719, 18.805], [5.616, 7.716, 24.778], [1.212, 6.075, 19.177], [0.319, 5.97, 22.82], [5.568, 9.47, 22.822], [9.591, 0.439, 20.779], [0.364, 4.217, 24.775], [8.093, 2.468, 23.017], [8.096, 5.968, 23.015], [2.293, 4.261, 19.333], [6.788, 5.816, 18.938], [9.328, 4.52, 20.498], [3.822, 5.613, 19.68], [5.671, 6.15, 20.508], [8.997, 4.232, 17.472], [1.519, 0.856, 21.199], [8.424, 4.218, 24.828], [0.04, 6.092, 20.806], [5.565, 2.469, 22.821], [3.176, 7.719, 24.829], [1.02, 2.401, 19.166], [9.594, 7.764, 20.552], [0.314, 2.467, 22.817], [9.569, 2.467, 24.404], [3.173, 4.218, 24.833], [2.748, 7.961, 17.429], [5.615, 4.217, 24.777], [9.572, 9.467, 24.408], [6.787, 0.784, 21.206], [9.568, 5.967, 24.405], [0.367, 0.719, 24.777], [0.065, 3.002, 17.081], [1.732, 4.218, 23.304], [2.846, 9.469, 23.018], [2.685, 0.942, 19.459], [5.568, 5.967, 22.82], [10.227, 9.576, 18.656], [1.344, 4.178, 21.166], [8.759, 2.32, 19.6], [8.426, 0.72, 24.832], [4.319, 9.468, 24.407], [6.982, 0.718, 23.306], [4.562, 0.421, 20.035], [0.362, 9.348, 20.656], [7.846, 4.075, 19.104], [5.127, 1.888, 14.264], [2.843, 2.469, 23.019], [2.846, 5.967, 23.018], [5.544, 2.302, 20.549], [5.616, 0.72, 24.779], [1.732, 0.717, 23.303], [2.799, 7.525, 19.31], [6.805, 7.705, 21.221], [8.094, 9.468, 23.024], [1.734, 7.718, 23.304], [4.678, 8.007, 19.912], [8.425, 7.715, 24.832], [0.366, 7.719, 24.776], [6.981, 4.218, 23.304], [9.44, 1.249, 17.219], [8.741, 0.426, 18.877], [10.372, 2.425, 20.796], [6.775, 6.272, 14.296], [2.136, 9.458, 19.582], [3.525, 9.349, 11.46], [2.908, 5.558, 12.46], [7.114, 9.744, 18.873], [1.289, 9.582, 16.913], [1.835, 4.037, 17.446], [5.177, 9.958, 16.4], [4.559, 3.691, 16.632], [8.158, 1.62, 14.635], [8.964, 7.236, 17.567], [0.243, 2.858, 15.231], [2.041, 1.279, 13.942]]}, "structure_after_r2SCAN": {"cell_angstrom": [10.5, 10.5, 30.0], "elements": "Si O Si O O Si Si O Si O O O O Si O Si O O O O Si O Si O O Si Si Si O O O O Si O O Si O O O Si O O O Si O Si O O O O O O O Si Si O O O O O O O Si Si Si O Si O O Si O O O Hf O O O Hf Hf O Hf O O O O O O O O O O Hf O O O Hf O O O Hf O O O O O Hf O O O Hf O Hf O Hf Hf O Hf O O O O O Hf Hf O Hf Hf O O O Hf O Hf Hf O O Hf O O O Hf O Hf Hf Cs O O Pb O Pb O Cs Cs Cs Cs O Cs", "tags": "0000110001101111111110100001111010101101010011010100110011100000000011001221112122121221222111111121221122212212212212111222111122122112212221111111111111111", "positions_angstrom": [[4.75, 7.036, 8.514], [2.42, 5.132, 5.769], [0.911, 1.338, 6.034], [9.968, 1.146, 5.264], [4.357, 2.288, 11.609], [7.436, 5.741, 9.149], [4.015, 5.354, 6.146], [6.361, 6.863, 8.724], [9.177, 10.267, 5.698], [10.19, 8.193, 9.627], [3.594, 4.156, 13.397], [8.077, 5.046, 7.867], [7.29, 9.108, 13.996], [3.453, 2.022, 10.303], [6.765, 4.61, 10.114], [10.269, 8.186, 11.259], [4.185, 7.046, 12.739], [0.22, 6.632, 11.668], [4.404, 1.246, 9.213], [2.07, 8.909, 9.279], [1.643, 4.558, 9.337], [4.184, 5.686, 7.755], [2.258, 9.724, 10.689], [8.884, 2.545, 7.979], [4.571, 6.675, 5.358], [6.017, 2.934, 6.121], [1.333, 4.062, 6.362], [4.818, 3.123, 12.98], [0.952, 9.262, 11.63], [8.703, 4.822, 12.01], [2.277, 0.872, 10.578], [9.097, 10.41, 7.338], [7.454, 9.108, 12.435], [2.568, 8.235, 5.377], [2.709, 3.51, 10.071], [8.727, 3.839, 7.006], [7.868, 0.107, 11.868], [6.971, 0.93, 9.589], [7.56, 3.459, 5.917], [9.776, 5.487, 10.974], [10.188, 4.301, 6.369], [6.225, 3.994, 12.596], [1.618, 2.688, 5.528], [0.97, 7.788, 8.73], [1.541, 6.23, 9.006], [8.147, 1.07, 10.638], [4.386, 8.223, 7.454], [8.853, 8.328, 11.975], [6.209, 0.022, 7.373], [9.545, 0.832, 9.812], [0.701, 8.116, 7.195], [10.209, 9.089, 5.177], [8.105, 2.557, 11.247], [4.596, 7.974, 11.52], [6.171, 10.5, 5.743], [0.667, 1.459, 7.633], [8.759, 6.224, 9.942], [6.176, 8.48, 11.585], [4.276, 7.264, 10.034], [5.818, 1.536, 5.282], [7.659, 10.104, 5.167], [1.819, 3.884, 7.884], [4.148, 8.184, 5.832], [5.887, 1.155, 8.483], [1.2, 8.951, 5.891], [4.926, 4.071, 5.729], [9.696, 1.158, 8.223], [5.078, 9.391, 5.242], [0.257, 4.399, 10.233], [7.383, 3.985, 11.476], [1.77, 10.483, 5.903], [5.759, 2.565, 7.692], [2.855, 2.109, 16.913], [4.48, 3.953, 23.829], [0.48, 10.957, 22.241], [6.591, 5.673, 20.477], [3.908, 4.262, 19.108], [6.116, 10.96, 19.951], [7.146, 9.203, 22.726], [1.764, 9.127, 20.624], [4.482, 7.452, 23.828], [3.337, 2.204, 24.251], [6.748, 4.0, 18.389], [5.779, 9.202, 24.198], [1.361, 7.483, 18.576], [0.482, 7.455, 22.24], [5.73, 10.956, 22.242], [9.705, 1.997, 20.227], [0.527, 5.703, 24.195], [8.256, 3.953, 22.437], [8.258, 7.454, 22.435], [2.487, 5.716, 18.625], [6.875, 7.257, 18.356], [9.391, 6.093, 20.096], [3.95, 7.082, 19.156], [5.795, 7.64, 19.942], [9.124, 5.84, 16.972], [1.682, 2.339, 20.596], [8.586, 5.704, 24.248], [0.203, 7.56, 20.221], [5.727, 3.955, 22.242], [3.338, 9.204, 24.25], [1.312, 3.879, 18.517], [9.722, 9.218, 19.99], [0.477, 3.952, 22.238], [9.732, 3.952, 23.825], [3.336, 5.704, 24.253], [2.832, 9.244, 16.885], [5.778, 5.702, 24.198], [9.734, 10.952, 23.829], [6.972, 2.255, 20.615], [9.731, 7.452, 23.826], [0.53, 2.204, 24.198], [0.103, 4.534, 16.512], [1.895, 5.704, 22.725], [3.008, 10.954, 22.438], [2.854, 2.387, 18.862], [5.73, 7.453, 22.241], [10.131, 11.122, 18.128], [1.553, 5.627, 20.526], [9.237, 3.972, 18.883], [8.588, 2.205, 24.253], [4.482, 10.954, 23.827], [7.145, 2.204, 22.727], [4.643, 1.892, 19.643], [0.39, 10.833, 20.07], [8.027, 5.593, 18.689], [5.233, 2.117, 14.129], [3.005, 3.954, 22.44], [3.009, 7.452, 22.438], [5.687, 3.755, 20.044], [5.778, 2.205, 24.2], [1.894, 2.203, 22.723], [2.91, 8.947, 18.801], [6.929, 9.192, 20.627], [8.257, 10.954, 22.444], [1.897, 9.204, 22.724], [4.808, 9.492, 19.287], [8.588, 9.201, 24.252], [0.529, 9.205, 24.196], [7.144, 5.704, 22.724], [9.558, 2.771, 16.645], [8.762, 2.049, 18.371], [10.686, 3.885, 20.212], [7.792, 6.18, 14.455], [2.091, 10.908, 18.859], [3.636, 9.326, 11.419], [2.533, 6.04, 14.029], [7.164, 11.298, 18.283], [1.441, 10.957, 16.542], [2.037, 5.495, 16.685], [5.256, 10.248, 15.78], [4.886, 4.08, 16.244], [8.227, 1.927, 14.386], [8.746, 8.941, 16.947], [0.125, 4.559, 14.607], [1.435, 2.316, 13.278]]}, "run_times": ["melt and quench of 2 cells with the learned potential PET-MAD, 64 runs (157 atoms): 2,016 to 4,639 s each on 4 vCPUs (AMD EPYC, Intel Xeon).", "r²SCAN relaxation, 127 runs (157 atoms): 111 to 1,214 s each on 16 vCPUs (AMD EPYC, Intel Xeon).", "HSE06 single point, 4 runs (157 atoms): 427 to 659 s each on 16 vCPUs (AMD EPYC)."]}